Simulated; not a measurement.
{"fragment": "SiH2Br", "formula": "SiH2Br", "face": "ScSi(010)", "about": "Part of a network of reactions for the thermal atomic layer deposition of ScSi on itself. The slab was cut from the crystal at rev-vdW-DF2's lattice (a = 3.975, b = 9.870, c = 3.658 Å), and is 7.6 Å thick, with its lowest 50% of atoms held and Sc and Si outermost. In rev-vdW-DF2 it had the lowest surface energy of 26 endings of 9 low-index faces that aren't polar, each in its smallest cell, at chemical potentials midway between those of the film's equilibria with its two neighbouring solids. In rev-vdW-DF2's tests of this slab with Cl, CO and an adatom, a finer k-mesh than the energies' moved an energy of adsorption by up to 0.01 eV (0.6%), a wider cell (where the site was the same) by 0.007 eV (0.3%), and more held layers by 0.02 eV (1.1%), where the percentages are of those energies' mean size. Its low work function can bring the program's warning of density in the vacuum, but 7.5 Å more vacuum moved the energies of HN(CH₃)₂, CH₃ and Br by at most 0.001 eV (0.1% of their binding).", "method": "Plane-wave PAW DFT. rev-vdW-DF2 made the structures and vibrations, from starts that learned potentials proposed, and r²SCAN+rVV10, optB88-vdW and RPBE are single points on those structures. optB88-vdW is close kin to rev-vdW-DF2, so their agreement shows little, and RPBE has no dispersion, so it binds large fragments too weakly. A star marks what is adsorbed. Each fragment is alone in its cell on a clean face, where a film that grows is crowded and rough. Energies are electronic, with no zero-point energy unless they say so. The slab is Sc32Si32, with its lowest 32 atoms held, in a cell of 1.16 nm² by 25 Å, with a dipole correction. Its k-mesh is 2×2 shifted for structures and 3×3 for energies, which are extrapolated from a Gaussian smearing of 0.2 eV. Each energy had a search for lower electronic states. rev-vdW-DF2's also tested for a magnet, and the other methods have spin only where it found one. Free molecules and solids were relaxed in rev-vdW-DF2 too, in cells and meshes of their own, and each method has one cutoff for them and the slab. Atoms count as bonded within 1.22 times the sum of their covalent radii plus 0.1 Å, and hollows of different stacking aren't told apart. Wavenumbers are with the slab held still, so by the reduced mass the stretch of a bond to one of its atoms is too low, by up to about half where that atom is much the lighter.", "search": "The learned potential PET-MAD relaxed 40 starts, which were made by docking it at random sites. It then tried 16 changes to the lowest. Another learned potential relaxed 96 more starts. DFT relaxed 7 of the proposed structures.", "known_errors": ["Against 9 binding energies of H, O and small molecules on Ru, Rh and Ir, derived from measurements, the mean absolute error was 0.33 eV (29% of the mean size) in rev-vdW-DF2, 0.49 (43%) in r²SCAN+rVV10, 0.33 (29%) in optB88-vdW and 0.29 (25%) in RPBE. In rev-vdW-DF2, all of them were too strong. RPBE's error is mostly that of NH₃ and two alkanes, which it binds too weakly or not at all. In rev-vdW-DF2, 7 differences between them of over 0.2 eV (0.61 on average) were 25% off, and 100% had the right sign. So rev-vdW-DF2 missed our pass mark (0.2 eV and 25%, with differences under 50% off and 85% right in sign). Trends between faces are barely tested. No measured case had a halogen, a precursor or a large ligand, or was on Mo or a compound.", "A random 75 early fragments were searched again, about three times as hard and from another seed. In rev-vdW-DF2 that found a state over 0.1 eV lower (3% of a mean formation energy) in 6 of them, by at most 0.8 eV. The larger ones among them had had about 50 to 65 starts on PET-MAD, where later ones have 112."], "first_starts_that_became_something_else_on_PET-MAD": {"SiH2* + Br*": 27}, "formation_energy_eV": {"reaction": "SiH4(g) + HBr(g) → SiH2Br* + 1.5 H2(g)", "rev-vdW-DF2": -2.73, "r²SCAN+rVV10": -2.79, "optB88-vdW": -2.78, "RPBE": -1.92, "range": "0.87 eV, 34% of their mean size (0.06 eV without RPBE)", "signs": "agree"}, "in_rev-vdW-DF2": {"bonded": "Si to 2 Sc and 1 Si; H to 1 Sc; Br to 2 Sc", "bonds_to_the_slab_Å": {"Si1–Si(s)": [2.49], "Si1–Sc(s)": [2.76, 3.03], "H3–Sc(s)": [2.03], "Br4–Sc(s)": [2.7, 3.06]}, "own_bonds_Å": {"Si1–H2": 1.56, "Si1–H3": 1.64}, "bader_charge_e": -1.26, "bader_charges_e": {"Si1": 0.81, "H2": -0.67, "H3": -0.69, "Br4": -0.71}, "work_function_eV": {"clean": 2.93, "with_it": 3.67}, "d_band_centre_of_the_bonded_atoms_when_clean_eV": 1.38, "largest_move_of_a_slab_atom_Å": 0.2, "wavenumbers_cm-1": "29 60 123 136 173 227 438 539 667 1145 1473 1792", "poses_and_their_eV_above_it_on_the_structures_mesh": [["Si to 2 Sc and 1 Si; H to 1 Sc; Br to 2 Sc", 0.0], ["Si to 4 Sc and 1 Si; H to 2 Sc (×2); Br to 2 Sc", 0.57], ["Si to 3 Sc and 1 Si; H to 1 Sc (×2)", 0.66]], "structure_Å": "Si1 0.00 0.00 1.82; H2 1.19 0.97 2.05; H3 1.17 -1.05 1.36; Br4 -1.72 2.43 2.40; Si(s) -0.21 0.59 -0.59; Sc(s) 0.05 -2.10 0.04; Sc(s) 2.44 0.52 0.10; Sc(s) -0.52 3.26 0.12; Sc(s) -2.85 0.66 0.17"}, "doubts": ["Some of these results are doubtful; see the notes after them."], "notes_on_the_results": {"doubts": ["It is 0.57 eV higher in rev-vdW-DF2 in the lowest pose found with no bond past the usual limit.", "In DFT 3 of its 7 starts didn't stay whole, and the lowest of those became SiH2* + Br*, so this minimum may be a high and short-lived one, whose energy is no guide to how strongly the face binds it."]}, "run_times": ["a search for a fragment's poses with the learned potential PET-MAD (68 atoms): 145 s on 16 vCPUs (AMD EPYC).", "relaxations with a learned potential, and not DFT (68 atoms): 17 s on one shared H100.", "rev-vdW-DF2 relaxation of a slab, 8 runs (64 to 68 atoms): 38 to 529 s each on 16 vCPUs (AMD EPYC, Intel Xeon).", "rev-vdW-DF2 single point on a slab, with a search for lower electronic states, 3 runs (64 to 68 atoms): 26 to 379 s each on 16 vCPUs (AMD EPYC, Intel Xeon).", "r²SCAN+rVV10 single point on a slab, with a search for lower electronic states, 2 runs (64 to 68 atoms): 99 to 119 s each on 16 vCPUs (AMD EPYC).", "optB88-vdW single point on a slab, with a search for lower electronic states, 2 runs (64 to 68 atoms): 34 s each on 16 vCPUs (AMD EPYC).", "RPBE single point on a slab, with a search for lower electronic states, 2 runs (64 to 68 atoms): 37 to 48 s each on 16 vCPUs (AMD EPYC, Intel Xeon).", "rev-vdW-DF2 force constants of an adsorbate by finite differences in the DFT code (68 atoms): 223 s on 16 vCPUs (AMD EPYC)."]}